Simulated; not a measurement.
{"formula": "ZrFe2B2", "space_group": "I4/mmm", "property": "magnetic moments under pressure", "method": {"name": "r²SCAN, from cells of slightly less and more volume with the shape and atoms relaxed, at 0 K", "program": "dft", "known_error": "In our tests of r²SCAN on three strongly magnetic metals, the net moment's fall with pressure was within 12% of the measured one in two of them, but three times too small in YFe₂, and in 29 crystals whose d ln m/d ln V was 1 or more, another meta-GGA found no magnetic order in half, and typically differed by a factor of two in the rest."}, "notes": ["The remaining notes are on the crystal's structure and ground state.", "r²SCAN puts the magnetic metals Cr, Fe and Co too low in energy beside many of their compounds, so one that has been made can seem unstable, most of all where that element is among its competing phases.", "r²SCAN can give a metal moments that are too large, or that the real one lacks, and can choose the wrong order."], "values": {"log_moment_slope_with_log_volume": 1.19, "hydrostatic_bulk_modulus_GPa": 221}, "structure": {"cell": {"a": 3.394, "c": 9.26}, "sites": [["Zr", "2a", 0, 0, 0], ["Fe", "4d", 0, 0.5, 0.25], ["B", "4e", 0, 0, 0.4029]], "relaxed_in": "r²SCAN", "starting_structure": "a calculated one from the Open Quantum Materials Database"}, "ground_state": {"method": "r²SCAN", "program": "dft", "energy_above_hull_meV_per_atom": 89, "magnetic_order": "ferromagnetic"}, "notes_on_the_results": {"notes": ["With 2% less and more volume (steps of 0.02 in ln V), and the shape and atoms relaxed, in the same magnetic order, the pressure changes by +4.63 and −4.23 GPa, which is a bulk modulus of 221 GPa. Each 1% of volume changes a by 0.32% and c by 0.36%.", "The integral of the spin density's size, which is 0.96 μB per atom, changes by −2.34% when squeezed and by +2.42% when stretched, so d ln m/d ln V is 1.19. The net moment changes by −0.057 and +0.056 μB per formula unit."]}, "run_times": {"this_property": ["r²SCAN relaxation in a fixed cell, 5 runs (5 atoms, 1,728 k-points, spin-polarised, 3 steps): 7 to 10 s each on 16 vCPUs (AMD EPYC), summing to 41 s."]}}